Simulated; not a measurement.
{"formula": "NaUTiS4", "space_group": "Imma", "property": "magnetic ground state among collinear orders", "method": {"name": "r²SCAN", "program": "dft", "known_error": "On compounds of Ce, Yb and the actinides in our tests, it told rightly whether a magnet has a net moment or is an antiferromagnet in 29 of 41, and gave moments to 30 of 43 that have no magnetic order. Its competing phases and elements may have used any of our builds. Put on one zero, their energies agreed within 0.13 meV per atom in nine of ten, but about one magnetic run in fifty ended in another state."}, "notes": ["The moments are spins alone, and a site's is that within a sphere whose radius is about 0.4 of its atom's shortest bond.", "A label such as S1 counts that element's sites, in the structure's order.", "The values with spin–orbit coupling rest on a further run, with no atom moved and the spins started along c. All the others leave it out. A small change in an actinide's spin doesn't show that the coupling matters little.", "The polarisation is averaged over about 0.1 eV.", "A partly filled 5f shell has several states in r²SCAN, and a calculation can end in one that is up to 0.1 eV per atom above the lowest, with another gap and another ranking of the magnetic orders.", "The moments on uranium are the spins alone, without the orbital moment, which opposes the spin and is usually as large or larger. The real moments on uranium, and their order, may be quite different, or they may vanish.", "Without a U, r²SCAN can turn an insulating sulfide or selenide with moments into a metal, as r²SCAN did GaV₄S₈ in our tests, though most such metals had no gap in HSE06 either.", "r²SCAN can give a metal moments that are too large, or that the real one lacks, and can choose the wrong order."], "caution": "Some of these results are doubtful; see the notes after them.", "values": {"magnetic_order": "ferromagnetic", "kind_of_order_is_decided_in_this_method": true, "net_moment_μB_per_formula_unit": 3.0, "magnetisation_T": 0.21, "site_moments_μB": {"U": 2.03, "Ti": 0.69, "S1": -0.05, "S2": -0.06}, "spin_polarisation_at_fermi_level_percent": 100, "whole_band_gap_of_the_insulating_spin_eV": 2.23, "with_spin_orbit": {"sizes_of_spin_moments_μB": {"U": 1.9, "Ti": 0.71}, "net_spin_moment_μB_per_formula_unit": 2.9}, "without_it_on_the_same_k_points": {"sizes_of_spin_moments_μB": {"U": 2.03, "Ti": 0.69}, "net_spin_moment_μB_per_formula_unit": 3.0}, "list_of_orders": [{"order": "parallel spins", "energy_meV_per_magnetic_atom": 0}, {"order": "spins opposed in half of the Ti–Ti pairs at 3.70 Å, 1/4 of the Ti–U pairs at 3.86 Å and none of the U–U pairs at 4.16 Å", "energy_meV_per_magnetic_atom": 15.8}, {"order": "spins opposed in half of the Ti–Ti pairs at 3.70 Å, 1/4 of the Ti–U pairs at 3.86 Å and half of the U–U pairs at 4.16 Å", "energy_meV_per_magnetic_atom": 34}, {"order": "spins opposed in all of the Ti–Ti pairs at 3.70 Å, half of the Ti–U pairs at 3.86 Å and all of the U–U pairs at 4.16 Å (0.5 μB on Ti)", "energy_meV_per_magnetic_atom": 50}]}, "structure": {"cell": {"a": 7.398, "b": 8.326, "c": 10.669}, "sites": [["Na", "4e", 0, 0.25, 0.6531], ["U", "4a", 0, 0, 0], ["Ti", "4c", 0.25, 0.25, 0.25], ["S", "8h", 0, 0.0479, 0.251], ["S", "8i", 0.2351, 0.25, 0.0151]], "relaxed_in": "r²SCAN", "starting_structure": "a calculated one from the Alexandria database"}, "ground_state": {"method": "r²SCAN", "program": "dft", "energy_above_hull_meV_per_atom": 64}, "notes_on_the_results": {"notes": ["By their coarse meshes of k-points, the list's energies can be several meV off.", "This is the lowest state found from 13 collinear starts. The list's distances and energies, per U or Ti atom, are from rougher runs with fewer k-points, on the structure relaxed from parallel spins. With the two compared states relaxed and with the full k-points, the best other state lies 12.6 meV per U or Ti atom higher. The list leaves out further states, from +54 up.", "It is a half-metal, with its gap in the minority spin. r²SCAN puts the filled 5f levels of uranium too high and the empty ones too low, which can close a gap, and then makes its magnetic order and spin polarisation unreliable."]}}